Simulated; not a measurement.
{"film": "NiAl", "face": "NiAl(100)", "precursor": "Ni(CH2CHCH2)2", "co_reactants": ["Al(CH3)2Cl", "H2"], "about": "A calculated cycle of thermal atomic layer deposition (ALD), in growth on one face of the film itself, so it says nothing of nucleation on another material. Its values are calculated, and use a measurement only where they say so. The precursor and the process may never have been tried, and volatility wasn't calculated. * marks an adsorbed species, (g) a gas and (s) a solid. Formulas show which atoms are joined, and no multiple bonds.", "caveat": "In rev-vdW-DF2's tests of this slab with Cl, CO and an adatom, a finer k-mesh than the energies' moved an energy of adsorption by up to 0.02 eV (1.4%), a wider cell (where the site was the same) by 0.007 eV (0.4%), and more held layers by 0.03 eV (1.9%), where the percentages are of those energies' mean size.", "series": ["Thermal ALD on NiAl(100) with Al(CH3)2Cl and then H2, in which the metal's precursor changes", "Thermal ALD on NiAl(100) from Ni(CH2CHCH2)2, in which the co-reactant changes", "Thermal ALD from Ni(CH2CHCH2)2 and Al(CH3)2Cl and then H2, in which the film or its face changes"], "conditions": "Ni(CH2CHCH2)2 at 10 Pa for 2 s, then Al(CH3)2Cl at 100 Pa for 10 s, then H2 at 100 Pa for 10 s, each followed by 5 s in vacuum. Single Al(CH3)2Cl units are in equilibrium with larger molecules, which are taken to land as such units with no barrier.", "method": {"slab": "The slab was cut from the crystal at rev-vdW-DF2's lattice (a = 2.881 Å), and is 8.6 Å thick, with its lowest 57% of atoms held and Al outermost. In rev-vdW-DF2 its surface energy is 26% above that of the lowest face that was tried, (110), at chemical potentials midway between those of the film's equilibria with its two neighbouring solids.", "dft": "Plane-wave PAW DFT in our DFT code. Each adsorbed fragment and each step was calculated alone on a slab about 11 to 14 Å wide. Learned potentials proposed poses and paths, and rev-vdW-DF2 gave the structures and the adsorbates' harmonic vibrations. r²SCAN+rVV10, optB88-vdW and RPBE are single points on those. optB88-vdW is close kin to rev-vdW-DF2, so their agreement shows little. RPBE has no dispersion, and can leave a molecule unbound on those structures, which acts as a false barrier to its landing, so its kinetics means little for bulky precursors.", "network": "The steps were listed by rule: the loss of each ligand, the scissions of small fragments, chosen transfers of H and of ligands, and the ways to volatile products. A step outside that list may be faster. A metal complex or silane that any of our cycles doses is taken only in the pose in which it lands, even where a step makes it on the face. Some have a form that is lower by 0.2 to about 2 eV, so such a step can be far too slow. A larger ligand breaks down only by the one or two routes that a rough search with the learned potential PET-MAD found easiest, and takes H in one order. That choice matters: for one Ru precursor, adding other cycles' carbon fragments cut the growth 7 to 600 times, and the precursor's own deposition thousands of times. The co-reactant by itself runs on all this cycle's steps, which depend on the precursor's ligands, so its own deposit, and whether growth counts as self-limited, can differ greatly between cycles on one face.", "rates": "Harmonic transition-state theory, on the adsorbates' own modes less a saddle's lowest, with those under 50 cm⁻¹ raised to that, and ideal gases with their full entropy. There's no tunnelling, and equivalent paths count once. Diffusion and a molecule's landing in its adsorbed state are assumed to have no barrier. An atom joins or leaves a solid, with no barrier, as a bare adatom. On a flat face a lone one usually lies well above the solid, so the last ligand may leave more easily at a real step or island. A metal atom can also do so with one of the face's O, as at a kink, and in a further run with one halogen. Either can give etching, which may or may not be real. Where DFT's layers of a compound film's own elements, or of Al or Zn, gather into islands, atoms also pass straight between those and the solids, which can speed etching as well as growth, though a step's values are a lone adatom's. Other atoms first have to leave theirs.", "simulation": "Our own mean-field rate equations, with 15 sites a nm² and nothing fitted to measurements, ran from the clean face for up to 100 cycles. Residues can go on building up for thousands, so even a growth that isn't marked as still changing may later fall, or stop. By-products never return, one with a metal, Si or B but no C or H leaves no faster than its vapour pressure in that functional allows (where it isn't also a reactant, and the calculated solids and 100 Pa of O2 can make it up; RPBE's is often many powers of ten above the others', and can give false etching), and the face keeps its structure. In a cycle, residues stay on top and block the face, and a solid that their chemical potentials favour is only noted. The precursor was also run by itself, on the steps that all its cycles on this face share, and once more with its metal's carbides, nitrides, oxides and phosphides free to grow and one atomic layer of the film within reach. Any carbon of its own can also become graphite, with no barrier, in a third such run, and in no other. In those three its own O, and its N except on a nitride, are crowded as its other fragments are. No other solid has a surface of its own, so the model can miss the growth of an oxide that ends a real window. The cycles ended sooner only where they repeated exactly, or were very slow to integrate. Any others are marked as still changing if their deposit varied by over 5% plus 0.005 atoms a nm² in the last 30, unless they swing. A swing's mean can depend on the time steps. The metal and each calculated compound of the film's two elements can grow, with no barrier to nucleation or to mixing, though a bare metal atom reaches a compound only through its pure solid, and one atomic layer of the earlier film can react in each cycle, or in the whole of a reactant's run by itself. Many windows rest on that depth. Bare foreign adatoms that are under 1e-20 a site name no solid, unless the face also holds islands of them, or bare carbon chains.", "crowding": "A fragment's binding weakens as in DFT's layers of it, or of one with the same two or more atoms other than H, and steeply beyond the densest, which a small cell can make too sharp for a large ligand. Any other, and NH3, is raised by the layer's spreading pressure times its van der Waals footprint, and if it's volatile by at most its binding. Any attraction in DFT's layers is left out, unless single atoms gather into islands. A gas with a calculated vapour pressure counts as volatile above 1e-4 Pa, a sharp switch that can itself start or stop the growth. Only this cycle's own layers lend their curves, so another cycle on this face may crowd the same fragment differently. A molecule that may lie on top of the layer takes almost no room, so one that evaporates slowly can pile up past a layer. A metal complex's saddle is raised as its reactants are, and any other by the mean of its two sides. There are no hydrogen bonds between unlike species, so NH3 and H2O are hindered too much. In 5678 of our rev-vdW-DF2 calculations of a fragment or a saddle in a layer of another, made after this rule was chosen, the mean rise was 0.52 eV, and 0.80 eV by this rule, whose mean error was 0.50 eV (77% of the rises' mean size). 40% of those layers were of O, CO, Cl or F, and 75% on pure metals. A full layer can jam, since a step's products need their whole size in it, which can give a false lack of growth. Growth can be very sensitive to those sizes: making one residue 7% smaller cut one cycle's a hundredfold, and giving fragments that differ only in H their own sizes, in place of one, moved some onsets by over 200 K, in several functionals alike. The model also assumes that H crowds only H, that bare metal atoms crowd only each other, that a co-reactant's own O, N, halogen, Si, B, Al or Zn species crowd only each other (but for O beside a halide or oxide precursor), and that all the rest crowd each other. In DFT's layers those groups do crowd each other. The assumption stands in for a real layer's defects and for reactions on top of it, so the groups' amounts can add up to more than a real face holds. One further run has a single group. Where a layer was calculated in two cells, and its lone fragment binds more strongly in the wider one than in the narrower, that gain is left out, as is any smaller repulsion."}, "checks_against_measurements": ["This model missed our pass mark against published processes (70% of each outcome right, and temperatures within 50 K, better than guessing their median and 75% in order). So did an earlier version, whose cases guided its changes. It ran at its own doses, on flat faces, and is fitted to no case, but wasn't built blind to any. Growth counted, self-limited or not, at any temperature that the paper tried, unless one foreign solid stayed favoured. The figures are rev-vdW-DF2's. Its new cases are too few for a pass. Of 6 processes that grew the metal, it grew it in 3, but all of those are just old cases with one more dose. In 6 that grew an oxide or a nitride, it grew no metal, but nothing else either. For 7 precursors, its temperatures of decomposition were a mean 219 K from the published ones (42% of the absolute temperature; +162 K with its sign), or 120 K (23%; +40 K) if their carbon can become graphite, against 85 K for guessing their median. Many of the published ones are only upper bounds, and one is disputed. On the old cases, which are no test of the changes, it grew the metal in 19 of the 24 that did (RPBE in 4, and rev-vdW-DF2 in 2 if every adsorbate crowds every other), and wrongly in 3 of the 11 that didn't. It was off by 78 K (16%; +58 K) in 18 lowest reported temperatures of growth, against 47 K for guessing, and by 267 K (50%; +255 K) in 8 of decomposition, or 126 K (24%; +37 K) with graphite, against 86 K. Temperatures outside 50 to 650 °C count as those ends, and without graphite 9 of the 15 precursors didn't decompose below 650 °C. Most of the processes that grew the metal burn the ligands of Ru, Rh or Ir, and none confirms the model's growth from a chloride, or of a silicide or an aluminide.", "The model also missed our pass mark on published processes for Co, Cu, Ni, Pt, W and four nitrides, with no silicide or aluminide among them. They were listed beforehand, but the model was then changed after runs on closely related cycles, and a few weren't calculated. In rev-vdW-DF2 it grew the metal in 13 of 15 that did (7 if every adsorbate crowds every other, and 4 in RPBE), though two of those were only a Cu precursor's own decomposition. The count stayed at 13 until more of nitrogen's steps were added, which made it 14, but that came after these results had been seen, so the gain is no test. It grew the metal in just 2 of 12 more that had been set aside as poorer tests. It grew a conducting nitride in 2 of 10 that did, and only from 450 °C. Of 28 that gave an oxide, another nitride or nothing, it wrongly grew the conductor in 11 (4 with that crowding), and nothing in 14. With O₂ or O₃ as the only co-reactant, all 12 processes of Co, Cu, Ni and W really gave oxides, but it gave the metal in 7. It was off by a mean 122 K (23% of the absolute temperature; +89 K with its sign) in 11 lowest reported temperatures of growth, most of all on the nitrides, against 79 K for guessing their median. In 11 temperatures of decomposition, many only bounds and none on Cu or Ni, it was off by 264 K (51%; +264 K), or 135 K (26%; +84 K) with graphite, against 66 K. Those figures count as 650 °C the 2 that didn't grow below that, and the 7 that didn't decompose (1 with graphite).", "Against the tabulated enthalpies of 26 whole reactions of 12 precursors (halides, carbonyls and RuO₄), for each molecule of precursor, the mean absolute error was 1.57 eV (47% of the mean size) in rev-vdW-DF2, 1.59 (47%) in r²SCAN+rVV10, 1.94 (57%) in optB88-vdW and 1.76 (52%) in RPBE. Every one was too far uphill in every method, so the methods' spread doesn't show this error. VASP repeated three of them in all but RPBE, and was a further 0.05 to 0.36 eV uphill (2% to 13% of the error). In rev-vdW-DF2, 93 differences between them of over 0.3 eV (5.1 on average) were 15% off, and 95% had the right sign. So rev-vdW-DF2 missed our pass mark (0.5 eV and 15%). For 3 that burn two precursors' ligands, the mean absolute error was 5.53 eV (8.9% of the mean size) in rev-vdW-DF2, 4.46 (7.1%) in r²SCAN+rVV10, 5.67 (9.1%) in optB88-vdW and 4.88 (7.8%) in RPBE. So rev-vdW-DF2 missed our pass mark (the same).", "Against 15 barriers of small molecules on Ru, Rh, Ir and NiAl, derived from measurements (three are those of functionals that match molecular beams, one of them RPBE), the mean absolute error was 0.41 eV (46% of the mean size) in rev-vdW-DF2, 0.50 (55%) in r²SCAN+rVV10, 0.35 (39%) in optB88-vdW and 0.16 (18%) in RPBE. On average rev-vdW-DF2 put the 7 from the gas 0.56 eV (77%) too low, the 5 splittings on the surface 0.29 eV (31%) too low and the 3 recombinations 0.28 eV (22%) too high. In rev-vdW-DF2, 29 differences between them of over 0.2 eV (0.87 on average) were 58% off, and 86% had the right sign. So rev-vdW-DF2 missed our pass mark (0.2 eV and 25%, with differences under 50% off and 85% right in sign). RPBE met it. Trends between faces are barely tested. No measured case had a halogen, a precursor or a large ligand, or was on Mo or a silicide.", "Against 9 binding energies of H, O and small molecules on Ru, Rh and Ir, derived from measurements, the mean absolute error was 0.33 eV (29% of the mean size) in rev-vdW-DF2, 0.49 (43%) in r²SCAN+rVV10, 0.33 (29%) in optB88-vdW and 0.29 (25%) in RPBE. In rev-vdW-DF2, all of them were too strong. RPBE's error is mostly that of NH₃ and two alkanes, which it binds too weakly or not at all. In rev-vdW-DF2, 7 differences between them of over 0.2 eV (0.61 on average) were 25% off, and 100% had the right sign. So rev-vdW-DF2 missed our pass mark (0.2 eV and 25%, with differences under 50% off and 85% right in sign). Trends between faces are barely tested. No measured case had a halogen, a precursor or a large ligand, or was on Mo or a compound."], "this_network": {"fragments": 60, "steps": {"with a saddle": 80, "with no saddle on their lowest proposed path": 3, "with an estimated top": 3, "dropped, since a fragment of theirs falls apart by itself": 2, "left out for want of a value": 1}, "layers": 12, "left_out": ["AlCl* + H* → Al* + HCl*"]}, "how_steps_are_given": "Each functional's list is the reaction energy and the barrier (electronic, in eV), and log10 of the rate constant per second at 200, 300 and 400 °C. All are for the bare face, and count from reactants that lie apart, so crowding changes them. A rate is the constant times each reactant's coverage, and a landing's is for one site at its dose's pressure. The bonds and the prefactor are rev-vdW-DF2's, and the prefactor goes with the electronic barrier at 300 °C. The lists of fastest steps rank only scissions, chosen transfers and desorption, and not additions or most other reverse steps, which may be faster.", "cycle": {"simulation": "rev-vdW-DF2's at 400 °C", "outcome": "no growth of NiAl, with solid C favoured; the co-reactant by itself, from the clean face, goes on depositing its own metal", "route": "A closed route for one unit of film, which doesn't run at any useful rate. It's pieced together from the commonest steps in any of that simulation's cycles, with a preference for taking up a co-reactant and for ordinary by-products.", "net": {"reaction": "Ni(CH2CHCH2)2(g) + 3 [Al(CH3)2Cl]2(g) + 5/2 H2(g) → NiAl(s) + 2 Al(CH2CHCH2)(CH3)2(g) + 3 Al(CH3)Cl2(g) + 5 CH4(g)", "electronic energy, and free energy at 200, 300 and 400 °C with each gas at 1 bar, in eV": {"rev-vdW-DF2": [-1.04, -3.29, -3.81, -4.3], "r²SCAN+rVV10": [-1.0, -3.26, -3.77, -4.27], "optB88-vdW": [-0.71, -2.97, -3.48, -3.97], "RPBE": [-1.93, -4.18, -4.69, -5.19]}, "agreement": "The functionals agree on the sign at 300 °C, where they differ by up to 1.21 eV, or 31% of its mean size.", "by_other_methods": {"about": "Enthalpy at 298 K, partly from measurement. The gases and the solid's free atoms are in each method, in Gaussians, with rev-vdW-DF2's vibrations. The atoms condense by their elements' measured enthalpies of sublimation (CRC Handbook, 2000), and a compound forms from its elements in rev-vdW-DF2. It has no spin–orbit coupling, whose lowering of a heavy atom would put deposition further downhill. No rate or simulation uses it. Against the tabulated enthalpies of 12 reductions of gaseous halides and oxides by H₂, the mean absolute error was 0.46 eV (20% of the mean size) in ωB97M-V, 0.55 (23%) in ωB97M(2) and 0.35 (15%) in CCSD(T). So ωB97M-V missed our pass mark (0.5 eV and 15%). On the 26 reactions by which the slabs' methods were checked, the mean absolute error was 0.72 eV (21% of the mean size) in ωB97M-V, 0.85 (25%) in ωB97M(2) and 0.32 (9.4%) in CCSD(T). On the 3 that burn ligands, the mean absolute error was 1.68 eV (2.7% of the mean size) in ωB97M-V, 1.68 (2.7%) in ωB97M(2) and 0.32 (2.1%) in CCSD(T) (on the 1 that gave a value). No scored case had Rh or Ir. The double hybrid ωB97M(2) can break down on Ni and Co complexes: it gives 4.0 eV for Ni(CO)4 → Ni + 4 CO, over twice CCSD(T)'s 1.9. No scored case had Co.", "enthalpy_at_25_°C_eV": {"CCSD(T)": -0.23, "ωB97M-V": -1.01, "ωB97M(2)": 0.66}}}, "doses": [{"dose": "Ni(CH2CHCH2)2", "sum": "Ni(CH2CHCH2)2(g) + 3 Al* → NiAl(s) + 2 Al(CH2CHCH2)*", "steps": [{"step": "Ni(CH2CHCH2)2(g) → Ni(CH2CHCH2)2*", "rev-vdW-DF2": [-3.7, 0.0, 3.8, 3.8, 3.8], "r²SCAN+rVV10": [-3.99, 0.0, 3.8, 3.8, 3.8], "optB88-vdW": [-3.73, 0.0, 3.8, 3.8, 3.8], "RPBE": [-2.12, 0.0, 3.8, 3.8, 3.8]}, {"step": "Ni(CH2CHCH2)2* → Ni(CH2CHCH2)* + CH2CHCH2*", "rev-vdW-DF2": [-1.14, 0.0, 13.0, 13.1, 13.1], "r²SCAN+rVV10": [-1.11, 0.0, 13.0, 13.1, 13.1], "optB88-vdW": [-1.18, 0.0, 13.0, 13.1, 13.1], "RPBE": [-1.3, 0.0, 13.0, 13.1, 13.1], "bonds_at_the_saddle": "Ni–C 2.76 Å", "log10_prefactor": 13.1}, {"step": "Ni(CH2CHCH2)* → Ni* + CH2CHCH2*", "rev-vdW-DF2": [-0.05, 0.8, 4.7, 6.1, 7.1], "r²SCAN+rVV10": [0.27, 1.09, 1.5, 3.5, 4.9], "optB88-vdW": [-0.21, 0.69, 5.8, 7.1, 7.9], "RPBE": [-0.12, 0.78, 4.9, 6.3, 7.3], "bonds_at_the_saddle": "Ni–C 2.83 Å", "log10_prefactor": 13.1}, {"step": "Al* + CH2CHCH2* → Al(CH2CHCH2)*", "times": "2", "rev-vdW-DF2": [0.86, 1.17, 1.1, 3.4, 4.9], "r²SCAN+rVV10": [0.84, 1.23, 0.4, 2.8, 4.4], "optB88-vdW": [0.92, 1.17, 1.0, 3.3, 4.9], "RPBE": [0.96, 0.96, 3.0, 4.8, 6.1], "bonds_at_the_saddle": "Al–C 2.74 Å", "log10_prefactor": 13.6}, {"step": "Ni* → Ni(s)", "reaction_energy_eV": {"rev-vdW-DF2": 0.21, "r²SCAN+rVV10": -0.05, "optB88-vdW": 0.28, "RPBE": 0.38}}, {"step": "Ni(s) + Al* → NiAl(s)", "reaction_energy_eV": {"rev-vdW-DF2": -0.79, "r²SCAN+rVV10": -0.84, "optB88-vdW": -0.71, "RPBE": -0.78}}]}, {"dose": "Al(CH3)2Cl", "sum": "3 [Al(CH3)2Cl]2(g) + 2 Al(CH2CHCH2)* + 2 Al* → 2 Al(CH2CHCH2)(CH3)2(g) + 3 Al(CH3)Cl2(g) + 5 Al(CH3)*", "steps": [{"step": "[Al(CH3)2Cl]2(g) → 2 Al(CH3)2Cl*", "times": "3", "rev-vdW-DF2": [-2.66, 0.0, 4.4, 2.6, 1.0], "r²SCAN+rVV10": [-2.87, 0.0, 4.7, 3.8, 2.2], "optB88-vdW": [-2.68, 0.0, 4.5, 3.0, 1.4], "RPBE": [-1.21, 0.0, 1.1, -0.5, -1.6]}, {"step": "Al(CH3)2Cl* → Al(CH3)Cl* + CH3*", "times": "6", "rev-vdW-DF2": [-0.46, 0.0, 12.4, 12.3, 12.3], "r²SCAN+rVV10": [-0.4, 0.02, 12.2, 12.2, 12.2], "optB88-vdW": [-0.49, 0.0, 12.4, 12.4, 12.4], "RPBE": [-0.6, 0.0, 12.4, 12.3, 12.4], "bonds_at_the_saddle": "Al–C 2.42 Å", "log10_prefactor": 12.3}, {"step": "Al(CH2CHCH2)* + CH3* → Al(CH2CHCH2)(CH3)*", "times": "2", "rev-vdW-DF2": [0.45, 0.84, 3.5, 5.1, 6.1], "r²SCAN+rVV10": [0.62, 0.85, 3.4, 5.0, 6.1], "optB88-vdW": [0.38, 0.87, 3.2, 4.8, 6.0], "RPBE": [0.25, 0.76, 4.4, 5.8, 6.8], "bonds_at_the_saddle": "Al–C 3.49 Å", "log10_prefactor": 12.4}, {"step": "Al(CH2CHCH2)(CH3)* + CH3* → Al(CH2CHCH2)(CH3)2*", "times": "2", "rev-vdW-DF2": [0.32, 0.63, 4.6, 5.8, 6.6], "r²SCAN+rVV10": [0.22, 0.48, 6.2, 7.1, 7.8], "optB88-vdW": [0.36, 0.72, 3.6, 5.0, 5.9], "RPBE": [0.51, 0.92, 1.5, 3.3, 4.5], "bonds_at_the_saddle": "Al–C 2.69 Å", "log10_prefactor": 11.3}, {"step": "Al(CH2CHCH2)(CH3)2* → Al(CH2CHCH2)(CH3)2(g)", "times": "2", "rev-vdW-DF2": [2.67, 2.67, -8.9, -3.9, -0.5], "r²SCAN+rVV10": [2.8, 2.8, -10.3, -5.1, -1.5], "optB88-vdW": [2.75, 2.75, -9.7, -4.6, -1.1], "RPBE": [1.39, 1.39, 4.8, 7.3, 9.1], "log10_prefactor": 19.5}, {"step": "Al(CH3)Cl* → Al(CH3)* + Cl*", "times": "3", "rev-vdW-DF2": [-0.55, 0.11, 11.9, 12.1, 12.3], "r²SCAN+rVV10": [-0.61, 0.16, 11.3, 11.6, 11.8], "optB88-vdW": [-0.54, 0.09, 12.1, 12.3, 12.4], "RPBE": [-0.64, 0.09, 12.2, 12.3, 12.4], "bonds_at_the_saddle": "Al–Cl 2.99 Å", "log10_prefactor": 13.1}, {"step": "Al(CH3)Cl* + Cl* → Al(CH3)Cl2*", "times": "3", "rev-vdW-DF2": [-0.03, 0.22, 10.4, 10.9, 11.1], "r²SCAN+rVV10": [-0.05, 0.26, 10.0, 10.5, 10.8], "optB88-vdW": [-0.05, 0.18, 10.8, 11.1, 11.4], "RPBE": [0.02, 0.24, 10.2, 10.6, 10.9], "bonds_at_the_saddle": "Al–Cl 3.27 Å", "log10_prefactor": 12.8}, {"step": "Al(CH3)Cl2* → Al(CH3)Cl2(g)", "times": "3", "rev-vdW-DF2": [2.57, 2.57, -9.4, -4.8, -1.6], "r²SCAN+rVV10": [2.75, 2.75, -11.3, -6.4, -3.0], "optB88-vdW": [2.64, 2.64, -10.1, -5.4, -2.1], "RPBE": [1.71, 1.71, -0.3, 2.7, 4.8], "log10_prefactor": 17.8}, {"step": "Al* + CH3* → Al(CH3)*", "times": "2", "note": "Its top isn't a converged saddle, but is held where a learned potential's was.", "rev-vdW-DF2": [0.22, 1.01, 1.5, 3.3, 4.6], "r²SCAN+rVV10": [0.27, 1.09, 0.6, 2.6, 4.0], "optB88-vdW": [0.23, 1.04, 1.2, 3.0, 4.4], "RPBE": [-0.01, 1.1, 0.5, 2.5, 3.9], "log10_prefactor": 12.2}]}, {"dose": "H2", "sum": "5 Al(CH3)* + 5/2 H2(g) → 5 Al* + 5 CH4(g)", "steps": [{"step": "H2(g) → H2*", "times": "5/2", "rev-vdW-DF2": [-0.04, 0.0, 5.8, 5.7, 5.7], "r²SCAN+rVV10": [-0.03, 0.0, 5.8, 5.7, 5.7], "optB88-vdW": [-0.05, 0.0, 5.8, 5.7, 5.7], "RPBE": [0.0, 0.0, 5.8, 5.7, 5.7]}, {"step": "H2* → 2 H*", "times": "5/2", "rev-vdW-DF2": [-1.0, 0.2, 8.2, 8.5, 8.6], "r²SCAN+rVV10": [-1.13, 0.22, 7.9, 8.3, 8.5], "optB88-vdW": [0.22, 8.0, 8.3, 8.5], "RPBE": [-0.84, 0.32, 6.9, 7.4, 7.7], "bonds_at_the_saddle": "H–H 0.83 Å", "log10_prefactor": 10.2}, {"step": "Al(CH3)* + H* → Al* + CH4*", "times": "5", "rev-vdW-DF2": [0.44, 1.9, -7.3, -3.8, -1.3], "r²SCAN+rVV10": [0.47, 1.92, -7.5, -4.0, -1.5], "optB88-vdW": [0.5, 2.03, -8.6, -4.9, -2.3], "RPBE": [0.41, 1.97, -8.0, -4.4, -1.8], "bonds_at_the_saddle": "Al–C 2.18 Å, C–H 1.52 Å", "log10_prefactor": 12.9}, {"step": "CH4* → CH4(g)", "times": "5", "rev-vdW-DF2": [0.1, 0.1, 11.6, 11.6, 11.5], "r²SCAN+rVV10": [0.11, 0.11, 11.5, 11.5, 11.5], "optB88-vdW": [0.13, 0.13, 11.2, 11.3, 11.3], "RPBE": [-0.04, 0.0, 13.0, 12.8, 12.6], "log10_prefactor": 12.5}]}]}, "competing_reactions": {"fastest_steps_of_each_reactant_and_ligand": {"Ni(CH2CHCH2)2*": [{"step": "Ni(CH2CHCH2)2* → Ni(CH2CHCH2)* + CH2CHCH2*", "values": "as above"}, {"step": "Ni(CH2CHCH2)2* → Ni(CH2CHCH2)(CH2CHCH)* + H*", "rev-vdW-DF2": [-0.74, 0.75, 6.8, 7.9, 8.8], "r²SCAN+rVV10": [-0.78, 0.74, 6.8, 8.0, 8.8], "optB88-vdW": [-0.82, 0.78, 6.5, 7.7, 8.6], "RPBE": [-0.73, 0.81, 6.2, 7.5, 8.4], "bonds_at_the_saddle": "C–H 1.62 Å", "log10_prefactor": 14.5}, {"step": "Ni(CH2CHCH2)2* + H* → Ni(CH2CHCH2)* + CH3CHCH2*", "note": "Its top isn't a converged saddle, but is held where a learned potential's was.", "rev-vdW-DF2": [-0.81, 2.7, 4.7, 6.2], "r²SCAN+rVV10": [-0.76, 1.16, 1.7, 3.9, 5.5], "optB88-vdW": [-0.8, 1.04, 3.0, 5.0, 6.4], "RPBE": [-1.13, 0.86, 4.8, 6.5, 7.7], "log10_prefactor": 14.1}, {"step": "Ni(CH2CHCH2)2* → Ni(CH2CHCH2)2(g)", "rev-vdW-DF2": [3.7, 3.7, -20.7, -13.8, -9.0], "r²SCAN+rVV10": [3.99, 3.99, -23.8, -16.4, -11.2], "optB88-vdW": [3.73, 3.73, -21.1, -14.1, -9.3], "RPBE": [2.12, 2.12, -3.9, 0.1, 2.8], "log10_prefactor": 18.7}], "Al(CH3)2Cl*": [{"step": "Al(CH3)2Cl* → Al(CH3)Cl* + CH3*", "values": "as above"}, {"step": "Al(CH3)2Cl* → Al(CH3)2* + Cl*", "rev-vdW-DF2": [-0.19, 0.16, 11.1, 11.4, 11.6], "r²SCAN+rVV10": [-0.22, 0.19, 10.8, 11.1, 11.4], "optB88-vdW": [-0.14, 0.17, 11.1, 11.4, 11.6], "RPBE": [-0.27, 0.14, 11.4, 11.6, 11.8], "bonds_at_the_saddle": "Al–Cl 3.12 Å", "log10_prefactor": 12.8}, {"step": "Al(CH3)2Cl* → Al(CH3)2Cl(g)", "rev-vdW-DF2": [1.97, 1.97, -2.6, 0.9, 3.4], "r²SCAN+rVV10": [2.16, 2.16, -4.6, -0.7, 2.0], "optB88-vdW": [2.01, 2.01, -3.0, 0.6, 3.1], "RPBE": [7.0, 8.8, 10.1], "log10_prefactor": 18.2}], "H2*": [{"step": "H2* → H2(g)", "rev-vdW-DF2": [0.04, 0.04, 11.3, 11.2, 11.1], "r²SCAN+rVV10": [0.03, 0.03, 11.4, 11.3, 11.2], "optB88-vdW": [0.05, 0.05, 11.2, 11.1, 11.0], "RPBE": [0.0, 0.0, 11.7, 11.5, 11.4], "log10_prefactor": 11.5}, {"step": "H2* → 2 H*", "values": "as above"}], "CH2CHCH2*": [{"step": "CH2CHCH2* → CH2CHCH* + H*", "rev-vdW-DF2": [-0.01, 1.28, 1.6, 3.7, 5.2], "r²SCAN+rVV10": [0.04, 1.34, 1.0, 3.2, 4.8], "optB88-vdW": [-0.06, 1.29, 1.4, 3.6, 5.1], "RPBE": [0.08, 1.29, 1.5, 3.6, 5.1], "bonds_at_the_saddle": "C–H 1.57 Å", "log10_prefactor": 15.0}], "CH3*": [{"step": "CH3* → CH2* + H*", "rev-vdW-DF2": [-0.2, 1.3, -0.3, 1.8, 3.4], "r²SCAN+rVV10": [-0.18, 1.35, -0.9, 1.4, 2.9], "optB88-vdW": [-0.26, 1.34, -0.7, 1.5, 3.0], "RPBE": [-0.08, 1.41, -1.5, 0.8, 2.5], "bonds_at_the_saddle": "C–H 1.59 Å", "log10_prefactor": 13.2}, {"step": "CH3* → CH3(g)", "rev-vdW-DF2": [2.71, 2.71, -12.1, -7.3, -4.0], "r²SCAN+rVV10": [2.61, 2.61, -11.1, -6.5, -3.3], "optB88-vdW": [2.72, 2.72, -12.2, -7.4, -4.1], "RPBE": [2.31, 2.31, -7.9, -3.9, -1.0], "log10_prefactor": 16.5}]}, "the_precursor_alone": {"about": "One dose and purge of the precursor on the clean face at 400 °C, in rev-vdW-DF2's simulation.", "gases_given_off_less_taken_up_per_nm2": {"H2(g)": 5.0, "Ni(CH2CHCH2)2(g)": -3.4, "CH3CHCH2(g)": 0.044}, "left_on_each_nm2": {"Ni*": 5.2, "CHCHCH*": 5.0, "Al(CH2CHCH2)*": 1.9}, "one_of_its_routes": "Ni(CH2CHCH2)2(g) → Ni* + 2 CHCHCH* + 2 H2(g)", "steps": [{"step": "Ni(CH2CHCH2)2(g) → Ni(CH2CHCH2)2*", "values": "as above"}, {"step": "Ni(CH2CHCH2)2* → Ni(CH2CHCH2)* + CH2CHCH2*", "values": "as above"}, {"step": "Ni(CH2CHCH2)* → Ni(CH2CHCH)* + H*", "rev-vdW-DF2": [-0.04, 0.85, 5.7, 7.0, 7.9], "r²SCAN+rVV10": [-0.02, 0.91, 5.0, 6.4, 7.4], "optB88-vdW": [-0.12, 0.84, 5.7, 7.0, 7.9], "RPBE": [-0.03, 0.93, 4.8, 6.2, 7.3], "bonds_at_the_saddle": "C–H 1.66 Å", "log10_prefactor": 14.4}, {"step": "Ni(CH2CHCH)* → Ni* + CH2CHCH*", "rev-vdW-DF2": [-0.01, 0.45, 8.5, 9.3, 9.9], "r²SCAN+rVV10": [0.32, 0.66, 6.3, 7.5, 8.3], "optB88-vdW": [-0.15, 0.37, 9.4, 10.0, 10.5], "RPBE": [-0.01, 0.5, 8.0, 8.9, 9.5], "bonds_at_the_saddle": "Ni–C 2.71 Å", "log10_prefactor": 13.3}, {"step": "CH2CHCH2* → CH2CHCH* + H*", "values": "as above"}, {"step": "CH2CHCH* → CHCHCH* + H*", "times": "2", "rev-vdW-DF2": [-0.62, 0.88, 5.4, 6.9, 7.9], "r²SCAN+rVV10": [-0.79, 0.89, 5.3, 6.8, 7.8], "optB88-vdW": [-0.67, 0.88, 5.5, 6.9, 7.9], "RPBE": [-0.6, 0.88, 5.4, 6.9, 7.9], "bonds_at_the_saddle": "C–H 1.64 Å", "log10_prefactor": 14.6}, {"step": "2 H* → H2*", "times": "2", "rev-vdW-DF2": [1.0, 1.2, 0.7, 2.9, 4.5], "r²SCAN+rVV10": [1.13, 1.35, -0.9, 1.6, 3.4], "optB88-vdW": [1.28, -0.2, 2.2, 3.9], "RPBE": [0.84, 1.16, 1.1, 3.3, 4.8], "bonds_at_the_saddle": "H–H 0.83 Å", "log10_prefactor": 13.5}, {"step": "H2* → H2(g)", "times": "2", "values": "as above"}]}, "by_thermodynamics": {"about": "Each reactant's most favourable overall reaction by itself or with the film, whatever its rate, among the calculated solids and this network's gases, by rev-vdW-DF2's free energy at 300 °C.", "Ni(CH2CHCH2)2": {"reaction": "3/2 NiAl(s) + Ni(CH2CHCH2)2(g) → 1/2 Ni5Al3(s) + 7/2 C(s) + 5/2 CH4(g)", "electronic energy, and free energy at 200, 300 and 400 °C with each gas at 1 bar, in eV": {"rev-vdW-DF2": [-4.17, -4.91, -5.05, -5.19], "r²SCAN+rVV10": [-4.21, -4.95, -5.09, -5.23], "optB88-vdW": [-4.21, -4.95, -5.1, -5.23], "RPBE": [-3.55, -4.29, -4.43, -4.57]}, "agreement": "The functionals agree on the sign at 300 °C, where they differ by up to 0.67 eV, or 14% of its mean size."}, "Al(CH3)2Cl": {"reaction": "4/3 NiAl(s) + Al(CH3)2Cl(g) → 2/3 Ni2Al3(s) + 1/3 AlCl3(s) + 1/2 C(s) + 3/2 CH4(g)", "electronic energy, and free energy at 200, 300 and 400 °C with each gas at 1 bar, in eV": {"rev-vdW-DF2": [-1.4, -1.21, -1.17, -1.13], "r²SCAN+rVV10": [-1.47, -1.28, -1.24, -1.2], "optB88-vdW": [-1.41, -1.22, -1.18, -1.15], "RPBE": [-0.9, -0.7, -0.67, -0.63]}, "agreement": "The functionals agree on the sign at 300 °C, where they differ by up to 0.57 eV, or 54% of its mean size."}, "H2": "none"}, "decomposition_in_the_gas": {"method": "Single points in Gaussian bases in our DFT code, on PBE0-D3(BJ) structures, for the single steps that a search with the learned potential OrbMol-v2 found likeliest. Saddles have transition-state theory's rates, and bonds that break without one a ceiling, from rejoining at every collision. The rates are for 10 Pa of the vapour in 100 Pa of N2, and are forward ones alone, so less is lost where the products rejoin. Surfaces, chains and routes of several steps aren't counted, and can be far faster. Against 5 measured rates of silanes' and aluminium alkyls' eliminations at high pressure, the rates were off by a mean factor of 18.1 in ωB97M-V, 19.8 in PBE0-D3(BJ) and 86.0 in r²SCAN-D4. As free-energy barriers, in ωB97M-V, 8 differences between them of over 0.2 eV (0.68 on average) were 29% off, and 100% had the right sign. So ωB97M-V missed our pass mark (tenfold, with differences under 50% off and 85% right in sign). No transition metal's rate was checked, nor the slowing at low pressure. These rates aren't in the simulation.", "Ni(CH2CHCH2)2": {"fastest_at_400_°C": "Ni(CH2CHCH2)2 → Ni + CH2CHCH2CH2CHCH2", "doubts": ["Some of these results are doubtful; see the notes after them."], "log10 of a ceiling on the calculated channels' forward rate per second at 200, 300 and 400 °C": {"ωB97M-V": [-9.1, -4.5, -1.2], "PBE0-D3(BJ)": [-11.0, -6.0, -2.5], "r²SCAN-D4": [-18.6, -11.8, -7.0], "ωB97M(2)": [-25.7, -17.7, -12.1], "CCSD(T)": [-18.4, -12.1, -7.7]}, "notes_on_the_results": {"doubts": ["The fastest channel, Ni(CH2CHCH2)2 → Ni + CH2CHCH2CH2CHCH2, needs a change of spin, so its real rate may be lower by many powers of ten.", "ωB97M-V's energy of Ni(CH2CHCH2)2 → Ni + CH2CHCH2CH2CHCH2 is 84 kJ/mol below CCSD(T)'s 334 (both electronic), so the main value is unsure.", "The energy of Ni(CH2CHCH2)2 → Ni + CH2CHCH2CH2CHCH2 by ωB97M(2) lies 66 kJ/mol outside the other functionals' 250 to 357 (all electronic). Either side may be wrong."]}}, "Al(CH3)2Cl": {"fastest_at_400_°C": "Al(CH3)2Cl → Al(CH3)Cl + CH3", "doubts": ["Some of these results are doubtful; see the notes after them."], "log10 of a ceiling on the calculated channels' forward rate per second at 200, 300 and 400 °C": {"ωB97M-V": [-21.8, -14.8, -9.9], "PBE0-D3(BJ)": [-19.4, -12.7, -8.2], "r²SCAN-D4": [-18.0, -11.5, -7.2], "ωB97M(2)": [-21.3, -14.4, -9.6], "CCSD(T)": [-20.6, -13.8, -9.1]}, "notes_on_the_results": {"doubts": ["The splitting of Al2(CH3)4Cl2 isn't counted as decomposition. In ωB97M-V, 0.942% of the formula units in 10 Pa are single Al(CH3)2Cl at 100 °C, and 100% at 400 °C. The total lacks their reactions with each other, and the oligomers' own channels."]}}, "H2": {"fastest_at_400_°C": "H2 → 2 H", "log10 of a ceiling on the calculated channels' forward rate per second at 200, 300 and 400 °C": {"ωB97M-V": [-39.8, -31.6, -25.8], "PBE0-D3(BJ)": [-38.0, -30.1, -24.5], "r²SCAN-D4": [-39.4, -31.3, -25.6], "ωB97M(2)": [-39.8, -31.6, -25.8], "CCSD(T)": [-40.2, -31.9, -26.1]}}}}, "simulated_growth": {"about": "Simulated every 25 °C. Growth is the metal's atoms a nm² in the last cycle, and counts from 0.15. It's unlimited, as in chemical vapour deposition, if it's over 30 or if a dose of the precursor by itself still deposits over a quarter as much after 200 to 1,900 s of it, on the shared steps, which lack any traps or routes that this cycle's add. That deposit may then still be changing, by tenfold or more. What one reactant deposits otherwise is named at about that share, and etching is a net loss of the metal. Such rates assume an endless supply of gas. Self-limited growth needn't be saturated, since the cycle may clear the residues that stop a reactant by itself. A window is where growth is self-limited, the metal's share of the deposit is within 9 at.% of the film's, the precursor doesn't go on depositing with its residues, and no foreign solid is named. One is named only if it's favoured at the end of every dose (in unlimited growth, of the precursor's), among the elements and the incomplete set of compounds, nearly all binary, that were calculated. The face also has to hold over one atom a nm² of each of its foreign elements, even if only in whole ligands, so a solid may be favoured within a window too. Of several, the one that gains most for each of its atoms is named, though another may be more stable. Wherever growth passed those tests as self-limited, up to five cycles were also run with the precursor's dose 100 times as long, and likewise with that of any co-reactant with Al or Zn. The precursor's part of a deposit is its metal, and that co-reactant's is all the rest. Unless that part was then under 4.5 atoms a nm², or under 7.5 times the usual growth, whole runs followed with the dose 10 and 100 times as long, and one that swings gives its mean. A rise from one length to the next is steep if each usual dose's length adds over 0.15 atoms a nm², and over a quarter of the usual growth. Growth doesn't count as self-limited where that part passes 45 atoms a nm² (80 for the precursor on a metal, with a co-reactant of Si or B, or with one of Al or Zn where the precursor alone deposits under 0.15) with or after a steep rise, even if it then levels off. Where the hundredfold dose gave under 45, but over 13.5 and over 22.5 times the usual growth, a dose 1,000 times as long was run too, which counts only if its own rise is steep. All those runs start from the clean face, which a longer dose can poison sooner, so a rise can be missed. The amounts are given up to 400 °C, and not for the further runs. All four functionals put every checked deposition from a halide, a carbonyl or RuO4 too far uphill, by about half of its enthalpy's mean size, so a lack of growth, or etching, may be false even where they agree.", "doubt": "Any metal from the precursor by itself grows at this compound face's rates, though it would soon cover the face, so such growth may be false. The precursor's carbon has no sink in the model's main runs, so any that stays shuts the face, and limits the growth by assumption. A lack of deposition by the precursor alone, or a window's upper end, is therefore no sign that it's stable. In the other limit, if its carbon can also become graphite with no barrier, which may be too easy, the precursor alone first goes on depositing at 575 °C in rev-vdW-DF2. Only bare C atoms and chains become graphite, so any other fragments can jam the face, and delay that by over 100 K.", "rev-vdW-DF2": {"outcomes": {"50 to 75 °C": "no growth of NiAl", "100 to 275 °C": "no growth of NiAl, with solid C favoured", "300 to 425 °C": "no growth of NiAl, with solid C favoured; the co-reactant by itself, from the clean face, goes on depositing its own metal", "450 °C": "the cycles deposit an excess of the co-reactant's metal, with solid C favoured; the co-reactant by itself, from the clean face, goes on depositing its own metal", "475 to 550 °C": "the cycles deposit an excess of the co-reactant's metal, off the film's composition, with solid C favoured; the co-reactant by itself, from the clean face, goes on depositing its own metal", "575 to 600 °C": "the cycles deposit an excess of the co-reactant's metal, off the film's composition, with solid C favoured", "625 to 650 °C": "unlimited growth, off the film's composition, with solid C favoured"}, "°C": [100, 150, 200, 250, 300, 350, 400], "Ni in a cycle": [0, 0, 0, 0, 0, 0, 0.028], "Al in a cycle": [0, 0, 0, 0.024, 0.009, 0.0076, 0.049], "Ni from the precursor alone, with no sink for its carbon": [0, 0, 0, 0, 0, 0, 0], "Ni from the precursor alone, if its residues can form solids, and its carbon graphite, with no barrier": [0, 0, 0, 0, 0, 0, 0], "atoms from Al(CH3)2Cl alone, in one dose after a long exposure of the clean face": [0, 0, 0, 0, 0.43, 3.4, 31], "still_changing_in_the_last_cycle": "200 °C", "C left in broken ligands by its first dose": [14, 14, 14, 14, 15, 15, 15], "at_400_°C_where_the_cycles_give_no_growth": {"left_on_each_nm2": {"Al*": 6.1, "CHCHCH*": 4.9, "Al(CH3)*": 3.5}, "most_limiting_step": "CH2CHCH* + H* → CH2CHCH2*, in the dose and purge of H2. Its barrier on the bare face is 1.28 eV. Made ten times faster both ways, it raises the growth a few cycles later from 0.028 to 0.37, the most of 34 tried that pile up no residue. Over the last 20 of 200 more cycles the mean growth is 0.37 with that haste, and 0.028 without."}}, "r²SCAN+rVV10": {"outcomes": {"50 to 100 °C": "no growth of NiAl", "125 to 250 °C": "no growth of NiAl, with solid C favoured", "275 °C": "no growth of NiAl, with solid C favoured; the co-reactant by itself, from the clean face, goes on depositing its own metal", "300 to 500 °C": "the cycles deposit an excess of the co-reactant's metal, with solid C favoured; the co-reactant by itself, from the clean face, goes on depositing its own metal", "525 to 600 °C": "the cycles deposit an excess of the co-reactant's metal, off the film's composition, with solid C favoured; the co-reactant by itself, from the clean face, goes on depositing its own metal", "625 to 650 °C": "the cycles deposit an excess of the co-reactant's metal, off the film's composition, with solid Al4C3 favoured; the co-reactant by itself, from the clean face, goes on depositing its own metal"}, "°C": [100, 150, 200, 250, 300, 350, 400], "Ni in a cycle": [0, 0.01, 0, 0, 0, 0, 0.005], "Al in a cycle": [0, 0.011, 0.02, 0.049, 2.3, 25, 180], "Ni from the precursor alone, with no sink for its carbon": [0, 0, 0, 0, 0, 0, 0], "Ni from the precursor alone, if its residues can form solids, and its carbon graphite, with no barrier": [0, 0, 0, 0, 0, 0, 0], "atoms from Al(CH3)2Cl alone, in one dose after a long exposure of the clean face": [0, 0, 0, 0.078, 12, 90, 450], "still_changing_in_the_last_cycle": "50 to 75 and 250 °C", "C left in broken ligands by its first dose": [11, 14, 14, 15, 15, 15, 16], "at_275_°C_where_the_cycles_give_no_growth": {"left_on_each_nm2": {"Al*": 9.1, "Al(CH3)*": 5.8, "CHCHCH*": 5.1, "H*": 0.13}, "most_limiting_step": "None was found within a few cycles, but making CH2CHCH* + H* → CH2CHCH2* ten times faster both ways helps later. Over the last 20 of 200 more cycles the mean growth is 0.00057 with that haste, and 0.00011 without. No other step was followed so long."}}, "optB88-vdW": {"outcomes": {"50 to 75 °C": "no growth of NiAl", "100 to 275 °C": "no growth of NiAl, with solid C favoured", "300 to 450 °C": "no growth of NiAl, with solid C favoured; the co-reactant by itself, from the clean face, goes on depositing its own metal", "475 to 500 °C": "growth, off the film's composition, with solid C favoured; the co-reactant by itself, from the clean face, goes on depositing its own metal", "525 to 550 °C": "the cycles deposit an excess of the co-reactant's metal, off the film's composition, with solid C favoured; the co-reactant by itself, from the clean face, goes on depositing its own metal", "575 °C": "growth, off the film's composition, with solid C favoured; the co-reactant by itself, from the clean face, goes on depositing its own metal", "600 °C": "growth, off the film's composition, with solid Al4C3 favoured; a dose converts or removes nearly all of the main solid within reach, so the amounts may depend on that assumed depth; the deposit rises steeply with a longer dose of Al(CH3)2Cl, to several layers", "625 °C": "the cycles deposit an excess of the co-reactant's metal, off the film's composition, with solid Al4C3 favoured; the precursor by itself deposits more if its residues can form Ni3C (which is unstable to its elements at 300 °C, and so stands for an impure film)", "650 °C": "unlimited growth, off the film's composition, with solid C favoured; the precursor by itself deposits more if its residues can form Ni3C (which is unstable to its elements at 300 °C, and so stands for an impure film)"}, "°C": [100, 150, 200, 250, 300, 350, 400], "Ni in a cycle": [0, 0, 0.012, 0, 0, 0, 0.018], "Al in a cycle": [0, 0, 0.012, 0, 0, 0, 0.028], "Ni from the precursor alone, with no sink for its carbon": [0, 0, 0, 0, 0, 0, 0], "Ni from the precursor alone, if its residues can form solids, and its carbon graphite, with no barrier": [0, 0, 0, 0, 0, 0, 0], "atoms from Al(CH3)2Cl alone, in one dose after a long exposure of the clean face": [0, 0, 0, 0, 0.48, 3.9, 21], "still_changing_in_the_last_cycle": "225 to 250 °C", "C left in broken ligands by its first dose": [13, 14, 14, 15, 15, 15, 16], "at_400_°C_where_the_cycles_give_no_growth": {"left_on_each_nm2": {"CHCHCH*": 5.0, "Al*": 4.6, "Al(CH3)*": 3.0}, "most_limiting_step": "CH2CHCH* + H* → CH2CHCH2*, in the dose and purge of H2. Its barrier on the bare face is 1.36 eV. Made ten times faster both ways, it raises the growth a few cycles later from 0.018 to 0.22, the most of 33 tried that pile up no residue. Over the last 20 of 200 more cycles the mean growth is 0.22 with that haste, and 0.018 without."}}, "RPBE": {"outcomes": {"50 to 100 °C": "no growth of NiAl", "125 to 250 °C": "no growth of NiAl, with solid C favoured", "275 to 300 °C": "no growth of NiAl, with solid C favoured; the co-reactant by itself, from the clean face, goes on depositing its own metal", "325 to 450 °C": "the cycles deposit an excess of the co-reactant's metal, with solid C favoured; the co-reactant by itself, from the clean face, goes on depositing its own metal", "475 to 600 °C": "the cycles deposit an excess of the co-reactant's metal, off the film's composition, with solid C favoured; the co-reactant by itself, from the clean face, goes on depositing its own metal", "625 °C": "the cycles deposit an excess of the co-reactant's metal, off the film's composition, with solid C favoured; the co-reactant by itself, from the clean face, goes on depositing its own metal; the precursor by itself deposits more if its residues can form Ni3C (which is unstable to its elements at 300 °C, and so stands for an impure film)", "650 °C": "unlimited growth, off the film's composition, with solid C favoured; the co-reactant by itself, from the clean face, goes on depositing its own metal"}, "°C": [100, 150, 200, 250, 300, 350, 400], "Ni in a cycle": [0, -0.006, 0, 0, 0, 0, 0.027], "Al in a cycle": [0, -0.006, 0.0074, 0, 0.67, 14, 100], "Ni from the precursor alone, with no sink for its carbon": [0, 0, 0, 0, 0, 0, 0], "Ni from the precursor alone, if its residues can form solids, and its carbon graphite, with no barrier": [0, 0, 0, 0, 0, 0, 0], "atoms from Al(CH3)2Cl alone, in one dose after a long exposure of the clean face": [0.012, 0, 0, 0.064, 3.7, 29, 120], "still_changing_in_the_last_cycle": "300 °C", "C left in broken ligands by its first dose": [12, 12, 12, 12, 12, 12, 12], "at_300_°C_where_the_cycles_give_no_growth": {"left_on_each_nm2": {"Al*": 9.7, "CHCHCH*": 4.0, "AlH*": 2.3, "Al(CH3)*": 1.3}, "most_limiting_step": "CH2CHCH* + H* → CH2CHCH2*, in the dose and purge of H2. Its barrier on the bare face is 1.21 eV. Made ten times faster both ways, it raises the growth a few cycles later from 0.00024 to 0.0046, the most of 34 tried that pile up no residue. Over the last 20 of 200 more cycles the mean growth is 0.0054 with that haste, and 0.00061 without."}}, "rev-vdW-DF2, if every adsorbate crowds every other": {"50 to 125 °C": "no growth of NiAl", "150 to 475 °C": "no growth of NiAl, with solid C favoured", "500 to 550 °C": "self-limited growth, off the film's composition, with solid C favoured", "575 °C": "self-limited growth, with solid C favoured; a dose converts or removes nearly all of the main solid within reach, so the amounts may depend on that assumed depth", "600 °C": "unlimited growth, off the film's composition, with solid C favoured; a dose converts or removes nearly all of the main solid within reach, so the amounts may depend on that assumed depth", "625 to 650 °C": "unlimited growth, with solid C favoured; a dose converts or removes nearly all of the main solid within reach, so the amounts may depend on that assumed depth"}, "rev-vdW-DF2, if a metal atom can join or leave the film with one halogen, as at a kink": {"50 to 75 °C": "no growth of NiAl", "100 to 275 °C": "no growth of NiAl, with solid C favoured", "300 to 425 °C": "no growth of NiAl, with solid C favoured; the co-reactant by itself, from the clean face, goes on depositing its own metal", "450 °C": "the cycles deposit an excess of the co-reactant's metal, with solid C favoured; the co-reactant by itself, from the clean face, goes on depositing its own metal", "475 to 550 °C": "the cycles deposit an excess of the co-reactant's metal, off the film's composition, with solid C favoured; the co-reactant by itself, from the clean face, goes on depositing its own metal", "575 to 600 °C": "the cycles deposit an excess of the co-reactant's metal, off the film's composition, with solid C favoured", "625 to 650 °C": "unlimited growth, off the film's composition, with solid C favoured"}}, "one_simulated_cycle": {"about": "Cycle 30 of rev-vdW-DF2's simulation at 400 °C, on each nm². Only the largest amounts are given.", "doses": [{"dose": "Ni(CH2CHCH2)2", "gases_given_off_less_taken_up": {"H2(g)": 0.042, "Ni(CH2CHCH2)2(g)": -0.028}, "left_after_its_purge": {"Al*": 6.1, "CHCHCH*": 4.9, "Al(CH3)*": 3.5, "Al(CH2CHCH2)*": 0.05}, "change_in_solids": {"NiAl3(s)": -0.029, "Ni2Al3(s)": 0.027}}, {"dose": "Al(CH3)2Cl", "gases_given_off_less_taken_up": {"Al(CH3)2Cl(g)": -53000, "Al(CH3)Cl2(g)": 27000, "Al(CH3)3(g)": 27000, "CH3(g)": 42, "AlCl(g)": 20, "[Al(CH3)2Cl]2(g)": -9.7, "AlH(CH3)2(g)": 1.9}, "left_after_its_purge": {"Al*": 6.0, "CHCHCH*": 4.9, "Al(CH3)*": 4.5, "C*": 0.7}, "change_in_solids": {"NiAl3(s)": -0.26, "Ni2Al3(s)": 0.12}}, {"dose": "H2", "gases_given_off_less_taken_up": {"H2(g)": -1.2, "Al(CH3)3(g)": 0.48, "CH4(g)": 0.2, "CH3(g)": 0.063, "AlH(CH3)2(g)": 0.023, "C2H4(g)": 0.016, "C2H2(g)": 0.0071}, "left_after_its_purge": {"Al*": 6.1, "CHCHCH*": 4.9, "Al(CH3)*": 3.5}, "change_in_solids": {"NiAl3(s)": 0.29, "Ni2Al3(s)": -0.14}}]}, "simulated_window_up_to_400_°C": {"rev-vdW-DF2": "none", "r²SCAN+rVV10": "none", "optB88-vdW": "none", "RPBE": "none", "agreement": "No functional has one.", "rev-vdW-DF2, if every adsorbate crowds every other": "none", "rev-vdW-DF2, if the steps whose tops weren't found have no barrier": "none", "rev-vdW-DF2, if a metal atom can join or leave the film with one halogen, as at a kink": "none"}}